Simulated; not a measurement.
{"material": "Pm-3m TiRe(111) on Fd-3m LaNi₂(111)", "family": "joints between two conductors", "design": {"substrate": "LaNi2", "film": "TiRe", "fit": 1}, "method": "One abrupt interface between two stoichiometric slabs in vacuum, at 0 K, with the film strained to the substrate. Indices are on the axes of each space group's standard setting. Each crystal was relaxed beforehand in r²SCAN+rVV10 in VASP. The learned potential PET-MAD ranked its faces and endings, and with D3 chose the arrangement, and but for magnetic metals and some other magnets set the film's thinning and inner displacements and each slab's far face, which DFT holds as they are. r²SCAN+rVV10 in our DFT code (PAW, 480 eV, dipole correction) relaxed up to 6 Å on each side of the interface, and the same atoms of each slab alone, for up to three pairs of endings. The values are those of the pair with the highest work of separation less the cost of its two cuts, which is the potential's less what the bare slabs gain in DFT.", "check_against_measurements": {"summary": "The works were compared with published values for 30 pairs. The 6 pairs of solid elements, whose values rest on estimated surface energies, were 0.27 J/m² off (root mean square), but the 24 of a metal on a carbide, nitride or boride, mostly measured as liquid drops and then raised by 28% (the median by which the solid metals' calculated surface energies exceed their liquids' measured surface tensions), were 1.3 J/m² too high on average, and their differences hardly beat predicting none (1.15 against 1.26 J/m²). The work functions of 41 faces, nearly all of elements, were 0.31 eV off, and 0.11 eV too low on average. Works between other compounds, and the distance, are unchecked. About a fifth of the library was added after this comparison: most of its magnets, ordered alloys and semimetals, every crystal of over 24 atoms, and those with Pr, Nd or a noble gas.", "properties": {"work of separation": {"bar": "missed, with an error in a change of 1.18 J/m², against a bar of 0.45 and 1.44 for predicting no change", "least_change_taken_as_resolved": "1.45 J/m²"}, "contact potential": {"bar": "missed, with an error in a change of 0.41 eV, against a bar of 0.30 and 0.82 for predicting no change", "least_change_taken_as_resolved": "0.45 eV"}}}, "warnings": ["Nothing tests how far the two crystals would react in time, or whether this interface could be grown. Other faces, endings or oxygen contents can give very different values."], "caution": "Some of these results are doubtful; see the notes after them.", "substrate": {"formula": "LaNi2", "space_group": "Fd-3m", "lattice_lengths_A": [7.277, 7.277, 7.277], "face": "(111)", "cells_in_the_ending": 1, "outer_planes_before_relaxing": "La, Ni₃ at 1.6 Å", "on_the_relaxed_bare_face": "each element's outermost atom lies at a depth of 0.0 Å for Ni and 0.3 Å for La", "bare_work_function_eV": 2.94}, "film": {"formula": "TiRe", "space_group": "Pm-3m", "lattice_lengths_A": [3.097, 3.097, 3.097], "face": "(111)", "cells_in_the_ending": 1, "outer_planes_before_relaxing": "Re, Ti at 0.9 Å, Re at 1.8 Å, Ti at 2.7 Å", "on_the_relaxed_bare_face": "each element's outermost atom lies at a depth of 0.0 Å for Re and 0.6 Å for Ti", "note": "The lattice lengths are the unstrained crystal's, and the bare levels the strained film's.", "bare_work_function_eV": 4.47}, "fit": "4 cells of TiRe(111) on 3 of LaNi₂(111), with [1-10] along [1-21], in 68.8 Å² and 110 atoms; the film is strained by +1.7% and +1.7% in the plane and −1.5% along its normal", "values": {"work_of_separation_J_per_m2": 3.49, "shortest_distance_across_A": 2.38, "contact_potential_eV": 1.53}, "standard_errors": {"work_of_separation_J_per_m2": 0.09, "contact_potential_eV": 0.06, "shortest_distance_across_A": 0.01}, "definitions": {"work_of_separation_J_per_m2": "The energy to part the interface into two relaxed slabs, with the film still strained.", "shortest_distance_across_A": "The shortest distance between an atom of the substrate and one of the film.", "contact_potential_eV": "The film's work function less the substrate's, on the bare faces that join.", "standard_errors": "Rough allowances for tied endings, a field in a slab, charge in r²SCAN's bands or a semimetal's gap on the k-mesh. They aren't statistical, and leave out the method's own error."}, "search": ["the learned potential PET-MAD, with D3's dispersion, relaxed 32 placings of 4 pairs of endings, and has a work of separation of 3.71 J/m² for this one", "LaNi₂ ends, before relaxing and in one cell of its face, in La, Ni₃ at 1.6 Å", "TiRe ends, before relaxing and in one cell of its face, in Re, Ti at 0.9 Å, Re at 1.8 Å, Ti at 2.7 Å"], "other_endings": ["in the same DFT with LaNi₂ ending in Ni, La at 0.5 Å, Ni₃ at 2.1 Å, which ranks 0.18 J/m² behind: contact potential +1.41 eV and work of separation 3.32 J/m², with a bare work function of 3.06 eV for LaNi₂ and Re–Ni nearest across (its joined cell's furthest atom, of Ni, moved 2.94 Å; less sure, for a rearranged joined cell, a rearranged bare slab, the start of a reaction or of mixing and a slab that may have changed form)", "in the same DFT with LaNi₂ ending in Ni, La at 0.5 Å, Ni₃ at 2.1 Å and TiRe ending in Ti, Re at 0.9 Å, Ti at 1.8 Å, Re at 2.7 Å, which ranks 1.14 J/m² behind: contact potential +0.73 eV and work of separation 2.45 J/m², with a bare work function of 3.06 eV for LaNi₂, a bare work function of 3.78 eV for TiRe and Re–Ni nearest across (its joined cell's furthest atom, of Ni, moved 1.68 Å; less sure, for a rearranged joined cell and a rearranged bare slab)", "another pair of endings ties with the first, in this ranking or in the potential's alone, so its values could have come first"], "bonding": "shortest distance across 2.38 Å (Re–Ni, the film's atom first); contacts within 1.17 times their covalent radii and 0.7 Å of both atoms' shortest: Re–Ni 14.5 per nm² at 2.38–3.10 Å, Ti–Ni 4.4 per nm² at 2.49–2.87 Å, Re–La 17.4 per nm² at 2.91–3.30 Å, Ti–La 7.3 per nm² at 3.16–3.56 Å", "structure": {"cell_A": [[0.0, 8.912, 0.0], [-7.718, -4.456, 0.0], [0.0, 0.0, 38.4]], "symbols": "Ni La Ni Ni Ni La Ni La Ni Ni Ni La Ni La Ni Ni Ni La Ni La Ni Ni Ni La Ni La Ni Ni Ni La Ni La Ni Ni Ni La Ni La Ni Ni Ni La Ni La Ni Ni Ni La Ni La Ni Ni Ni La Ti Re Ti Re Ti Re Ti Re Ti Re Ti Re Ti Re Ti Re Ti Re Ti Re Ti Re Ti Re Ti Re Ti Re Ti Re Ti Re Ti Re Ti Re Ti Re Ti Re Ti Re Ti Re Ti Re Ti Re Ti Re Ti Re Ti Re Ti Re", "substrate_atoms": 54, "positions_from_the_learned_potential_A": [[-5.14, 2.98, 7.05], [-2.57, 1.48, 6.97], [-6.48, 3.74, 8.81], [-3.8, 3.74, 8.81], [-5.14, 1.42, 8.8], [-2.57, 1.48, 10.26], [-5.14, -0.0, 10.9], [-5.14, 2.96, 11.35], [-1.29, 0.74, 12.93], [-3.86, 0.74, 12.93], [-2.57, 2.97, 12.93], [-4.86, 3.4, 14.67], [-2.52, 1.17, 14.87], [-5.01, 0.04, 15.57], [-3.75, 1.57, 18.77], [-7.3, 0.51, 16.94], [-5.85, 2.17, 17.64], [-1.41, 6.27, 18.67], [-7.71, -1.48, 7.05], [-5.14, 5.94, 6.97], [-1.34, 3.74, 8.81], [-6.37, -0.72, 8.81], [-7.71, -3.03, 8.8], [-5.14, 5.93, 10.26], [-7.71, 4.45, 10.9], [-7.71, -1.49, 11.35], [-3.86, 5.2, 12.93], [-6.43, 5.2, 12.93], [-5.15, -1.49, 12.93], [-0.25, 3.12, 14.62], [-5.52, -2.83, 14.98], [-0.03, 8.67, 16.39], [-6.67, -2.42, 17.26], [-1.17, 1.26, 19.07], [-0.36, 3.55, 18.64], [-4.99, 4.41, 18.63], [-2.56, -1.48, 7.05], [-7.71, 1.48, 6.97], [-3.91, -0.72, 8.81], [-1.23, 8.2, 8.81], [-2.57, 5.88, 8.8], [-7.71, 1.48, 10.26], [-2.57, 4.45, 10.9], [-2.57, 7.42, 11.35], [-6.43, 0.74, 12.93], [-1.29, 5.2, 12.93], [-0.0, 7.43, 12.93], [-2.55, 7.08, 14.62], [-7.61, 1.54, 14.85], [-2.41, 2.66, 17.01], [-1.89, 5.02, 16.22], [-4.01, 6.16, 16.78], [-2.6, -0.29, 17.56], [-5.16, -0.74, 18.76], [-0.06, 3.97, 31.43], [-6.49, -2.71, 30.56], [-1.35, 1.75, 29.78], [-0.06, 3.98, 28.96], [-6.49, -2.71, 28.03], [-1.34, 1.75, 27.15], [-0.06, 3.98, 26.29], [-6.49, -2.71, 25.41], [-1.33, 1.76, 24.52], [-0.05, 3.98, 23.66], [-6.46, -2.71, 22.78], [-1.34, 1.78, 21.7], [-7.64, -0.33, 21.06], [-6.75, -2.64, 20.14], [-0.06, 8.43, 31.43], [-6.49, 1.75, 30.56], [-1.35, 6.21, 29.78], [-0.06, 8.43, 28.96], [-6.49, 1.75, 28.03], [-1.34, 6.21, 27.15], [-0.06, 8.43, 26.29], [-6.49, 1.75, 25.41], [-1.34, 6.21, 24.53], [-0.04, 8.46, 23.63], [-6.49, 1.78, 22.8], [-1.32, 6.21, 21.87], [-7.69, 3.92, 20.98], [-6.38, 1.84, 20.06], [-3.92, 1.74, 31.43], [-2.64, -0.48, 30.56], [-5.21, -0.48, 29.78], [-3.92, 1.75, 28.96], [-2.63, -0.48, 28.03], [-5.2, -0.48, 27.15], [-3.92, 1.75, 26.29], [-2.63, -0.48, 25.41], [-5.2, -0.48, 24.53], [-3.89, 1.76, 23.69], [-2.6, -0.49, 22.81], [-5.17, -0.5, 21.92], [-4.04, 1.69, 21.12], [-2.57, -0.36, 20.23], [-3.92, 6.2, 31.43], [-2.64, 3.98, 30.56], [-5.21, 3.98, 29.78], [-3.92, 6.21, 28.96], [-2.63, 3.98, 28.03], [-5.2, 3.98, 27.15], [-3.92, 6.2, 26.29], [-2.63, 3.98, 25.41], [-5.2, 3.98, 24.52], [-3.9, 6.2, 23.64], [-2.62, 4.0, 22.79], [-5.2, 3.99, 21.86], [-3.87, 6.19, 21.11], [-2.34, 3.52, 20.25]], "relaxed_positions_A": [[-5.14, 2.98, 7.05], [-2.57, 1.48, 6.97], [-6.48, 3.74, 8.81], [-3.8, 3.74, 8.81], [-5.14, 1.42, 8.8], [-2.57, 1.48, 10.26], [-5.14, -0.0, 10.9], [-5.14, 2.96, 11.35], [-1.29, 0.74, 12.93], [-3.86, 0.74, 12.93], [-2.57, 2.97, 12.93], [-5.36, 3.33, 14.77], [-2.57, 1.29, 14.9], [-4.97, 0.0, 15.5], [-4.14, 1.56, 18.54], [-7.53, -0.06, 16.68], [-6.4, 1.92, 17.38], [-1.44, 5.99, 18.52], [-7.71, -1.48, 7.05], [-5.14, 5.94, 6.97], [-1.34, 3.74, 8.81], [-6.37, -0.72, 8.81], [-7.71, -3.03, 8.8], [-5.14, 5.93, 10.26], [-7.71, 4.45, 10.9], [-7.71, -1.49, 11.35], [-3.86, 5.2, 12.93], [-6.43, 5.2, 12.93], [-5.15, -1.49, 12.93], [-0.15, 2.85, 14.49], [-5.08, -2.93, 14.85], [-0.23, 9.05, 17.19], [-6.41, -2.31, 16.82], [-1.73, 1.39, 19.31], [-0.29, 3.16, 18.58], [-5.13, 4.27, 18.74], [-2.56, -1.48, 7.05], [-7.71, 1.48, 6.97], [-3.91, -0.72, 8.81], [-1.23, 8.2, 8.81], [-2.57, 5.88, 8.8], [-7.71, 1.48, 10.26], [-2.57, 4.45, 10.9], [-2.57, 7.42, 11.35], [-6.43, 0.74, 12.93], [-1.29, 5.2, 12.93], [0.0, 7.43, 12.93], [-2.15, 7.33, 14.77], [-7.56, 1.48, 14.93], [-2.51, 2.99, 16.99], [-2.75, 4.73, 14.99], [-3.85, 6.23, 16.79], [-2.71, -0.2, 17.54], [-5.26, -0.84, 18.81], [-0.13, 3.79, 31.4], [-6.56, -2.9, 30.53], [-1.41, 1.56, 29.76], [-0.13, 3.79, 28.93], [-6.56, -2.89, 28.0], [-1.41, 1.56, 27.12], [-0.12, 3.79, 26.26], [-6.55, -2.89, 25.38], [-1.4, 1.56, 24.51], [-0.12, 3.81, 23.62], [-6.53, -2.88, 22.79], [-1.34, 1.57, 21.78], [-7.8, -0.49, 21.03], [-6.97, -2.83, 20.24], [-0.13, 8.24, 31.4], [-6.56, 1.56, 30.53], [-1.41, 6.02, 29.76], [-0.13, 8.25, 28.93], [-6.56, 1.56, 28.0], [-1.41, 6.02, 27.12], [-0.12, 8.25, 26.26], [-6.55, 1.56, 25.38], [-1.39, 6.03, 24.51], [-0.12, 8.27, 23.6], [-6.55, 1.61, 22.74], [-1.41, 6.05, 21.82], [-7.86, 3.71, 20.93], [-6.48, 1.71, 20.0], [-3.99, 1.56, 31.4], [-2.7, -0.67, 30.53], [-5.27, -0.66, 29.76], [-3.98, 1.56, 28.93], [-2.7, -0.66, 28.0], [-5.27, -0.66, 27.12], [-3.98, 1.56, 26.26], [-2.7, -0.67, 25.38], [-5.27, -0.64, 24.49], [-3.95, 1.58, 23.62], [-2.69, -0.66, 22.77], [-5.25, -0.66, 21.86], [-4.02, 1.57, 21.03], [-2.68, -0.62, 20.15], [-3.99, 6.01, 31.4], [-2.7, 3.79, 30.53], [-5.27, 3.79, 29.76], [-3.98, 6.02, 28.93], [-2.7, 3.79, 28.0], [-5.27, 3.79, 27.12], [-3.98, 6.02, 26.26], [-2.7, 3.79, 25.38], [-5.26, 3.79, 24.49], [-3.96, 6.03, 23.62], [-2.68, 3.8, 22.75], [-5.26, 3.83, 21.81], [-3.92, 6.02, 21.07], [-2.56, 3.65, 20.2]], "largest_force_eV_per_A": 0.054}, "notes_on_the_results": {"warnings": ["The joined cell has rearranged, moving an atom of La in LaNi₂ by 3.3 Å, and another search could end elsewhere.", "Alone, the slab of LaNi₂ has rearranged, moving an atom of La by 3.3 Å. Its bare levels are that slab's, and the work is measured against it.", "In the joined cell, through much of the slab of LaNi₂, some distances between neighbours have changed by about 0.5 Å beyond any strain, so it may no longer have the structure that is named."]}, "run_times": ["structure search with the learned potential PET-MAD and D3 (110 atoms): 317 s on 16 vCPUs (Intel Xeon).", "r²SCAN+rVV10 relaxation of a slab in our DFT code, 5 runs (54 to 110 atoms): 99 to 983 s each on 16 vCPUs (Intel Xeon).", "r²SCAN+rVV10 single point of a slab in our DFT code, 5 runs (54 to 110 atoms): 46 to 611 s each on 16 vCPUs (Intel Xeon).", "r²SCAN+rVV10 relaxation of a slab in our DFT code, 3 runs (54 to 110 atoms): 470 to 3,818 s each on 16 vCPUs (Intel Xeon).", "r²SCAN+rVV10 single point of a slab in our DFT code, 2 runs (54 to 110 atoms): 487 to 5,139 s each on 16 vCPUs (Intel Xeon)."]}